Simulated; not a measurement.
{"formula": "Cs2TiCl6", "space_group": "Fm-3m", "property": "infrared spectrum", "method": {"name": "r²SCAN+rVV10, from the harmonic vibrations at Γ and the Born charges, with the response to a field in r²SCAN", "program": "dft", "known_error": "In our tests of r²SCAN on 200 measured infrared and Raman lines of 41 crystals, half of the frequencies were within 1.6% and nine in ten within 7%, soft ones worst, but no intensity was compared with a measurement."}, "notes": ["By symmetry, the optical modes are A1g + Eg + 2T2g, seen in Raman spectra alone; 3T1u, seen in infrared spectra alone; and T1g + T2u, seen in neither.", "Only a few kinds of bond are examined in naming a mode's motion, so it may also stretch others.", "The lines are at their harmonic, transverse frequencies. Stability away from Γ wasn't calculated. Intensities are areas, averaged over directions and for a mole of the formula as it's written. A relative one has the largest as 100, and is null where symmetry forbids the line. Only the main shares of the kinetic energy are given.", "The remaining notes are on the crystal's structure and ground state.", "The gap of a halide in r²SCAN+rVV10 is typically 25 to 35% too narrow, by our tests."], "values": {"infrared_active_lines": 3, "strongest_line_cm-1": 326, "its_intensity_km_per_mol": 1644, "total_intensity_km_per_mol": 1946, "highest_polar_longitudinal_frequency_cm-1": 376, "lines": [{"frequency_cm-1": 58, "symmetry": "T2g", "relative_intensity": null, "raman_active": true, "kinetic_energy": "Cs 99%"}, {"frequency_cm-1": 75, "symmetry": "T1g", "relative_intensity": null, "raman_active": false, "kinetic_energy": "Cl 100%", "motion": "turns TiCl₆ groups"}, {"frequency_cm-1": 80, "symmetry": "T1u", "relative_intensity": 8, "raman_active": false, "kinetic_energy": "Cs 49%, Cl 39%"}, {"frequency_cm-1": 121, "symmetry": "T2u", "relative_intensity": null, "raman_active": false, "kinetic_energy": "Cl 100%", "motion": "bends TiCl₆ groups"}, {"frequency_cm-1": 187, "symmetry": "T2g", "relative_intensity": null, "raman_active": true, "kinetic_energy": "Cl 99%", "motion": "bends TiCl₆ groups"}, {"frequency_cm-1": 189, "symmetry": "T1u", "relative_intensity": 10, "raman_active": false, "kinetic_energy": "Cl 78%, Ti 22%", "motion": "bends TiCl₆ groups"}, {"frequency_cm-1": 233, "symmetry": "Eg", "relative_intensity": null, "raman_active": true, "kinetic_energy": "Cl 100%", "motion": "stretches Ti–Cl antisymmetrically"}, {"frequency_cm-1": 320, "symmetry": "A1g", "relative_intensity": null, "raman_active": true, "kinetic_energy": "Cl 100%", "motion": "stretches Ti–Cl symmetrically"}, {"frequency_cm-1": 326, "symmetry": "T1u", "relative_intensity": 100, "raman_active": false, "kinetic_energy": "Ti 57%, Cl 43%", "motion": "stretches Ti–Cl antisymmetrically"}]}, "structure": {"cell": {"a": 10.149}, "sites": [["Cs", "8c", 0.25, 0.25, 0.25], ["Ti", "4a", 0, 0, 0], ["Cl", "24e", 0.2318, 0, 0]], "relaxed_in": "r²SCAN+rVV10", "starting_structure": "a measured one from the Crystallography Open Database"}, "ground_state": {"method": "r²SCAN+rVV10", "program": "dft", "energy_above_hull_meV_per_atom": 0, "magnetic_order": "none"}, "notes_on_the_results": {"notes": ["The Born charges, as means over directions and each element's atoms, are 1.33 for Cs, 4.18 for Ti and −1.14 for Cl. A line's dipole needn't follow from the mean Born charges, since their principal values run from −1.94 to −0.74 for Cl. A flat surface's strongest phonon polariton, at which the permittivity is −1, lies at 365 cm⁻¹."]}, "run_times": {"this_property": ["r²SCAN+rVV10 finite-difference Γ-point phonons with their ground state (9 atoms, 4×4×4 k-mesh): 13 s on 16 vCPUs (AMD EPYC).", "r²SCAN DFPT permittivity and Born charges with their ground state (9 atoms, 4×4×4 k-mesh, further k-points of its own for the field's response): 17 s on 4 vCPUs (AMD EPYC).", "Together these used 4.6 vCPU-minutes."]}}